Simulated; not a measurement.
{"formula": "LiCuPtO4", "space_group": "Imma", "property": "a calculation that gave no result", "of": {"calculation": "magnetocrystalline anisotropy", "settings": {"functional": "r2SCAN", "self-consistent": false}}, "method": {"name": "magnetocrystalline anisotropy, for the crystal as relaxed in r²SCAN+U (U = 3 eV on Cu)", "program": "dft"}, "notes": ["The remaining notes are on the crystal's structure and ground state.", "r²SCAN+U can choose the wrong magnetic order, or give one to a crystal that really has none."], "caution": "The crystal's structure or ground state is in some doubt; see the notes after the results.", "structure": {"cell": {"a": 5.625, "b": 6.068, "c": 9.005}, "sites": [["Li", "4e", 0, 0.25, 0.6565], ["Cu", "4c", 0.25, 0.25, 0.25], ["Pt", "4a", 0, 0, 0], ["O", "8h", 0, 0.0384, 0.2201], ["O", "8i", 0.2264, 0.25, 0.9788]], "relaxed_in": "r²SCAN+U (U = 3 eV on Cu)", "starting_structure": "a calculated one from the Alexandria database"}, "ground_state": {"method": "r²SCAN+U", "program": "dft", "energy_above_hull_meV_per_atom": 11, "magnetic_order": "ferrimagnetic"}, "notes_on_the_results": {"notes": ["The anisotropy is not settled, since the spins' response to spin–orbit coupling comes out unstable. An unstable response may be the method's fault, or the calculated collinear order may be no minimum.", "The remaining notes are on the crystal's structure and ground state.", "The crystal comes out as a metal with its U, which suits insulators: a U favours moments, and an order of charges or orbitals that would open a gap can be missed."]}, "run_times": {"this_calculation": ["r²SCAN single point with force-theorem magnetic anisotropy, stopped by an error, 3 runs (14 atoms, 245 k-points, spin-polarised): 30 to 60 s each on 16 vCPUs (Intel Xeon), summing to 2.1 min."]}}